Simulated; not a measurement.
{"material": "amorphous Hf₇₂Al₂₈ oxide", "nominal_atomic_percent": {"Al": 9.79, "Hf": 25.17, "O": 65.03}, "how_its_cells_were_made": "The learned potential PET-MAD-S 1.6 cooled 6 melts of about 102 atoms (starting temperature 4100 to 4500 K) at 89 to 98 K/ps, with its pressure corrected to DFT's, to 45% of their starting temperature, and then to 300 K in a few ps. VASP, in r²SCAN+rVV10 without spin, then relaxed each glass's atoms and volume at 0 K. Springs kept the hot anions from pairing. So fast a quench leaves more disorder than a real glass has, and the composition may really crystallise or unmix.", "cell": "Number 2 of 6. One cell's values scatter about the glass's.", "atoms_in_the_cell": {"Al": 10, "Hf": 25, "O": 65}, "structure": {"method": "A learned potential's quench, last relaxed in r²SCAN+rVV10 by our DFT code.", "cubic_cell_side_angstrom": 10.528, "positions_angstrom": {"Al": [[0.2, 2.15, 4.21], [4.21, 0.66, 8.32], [2.43, 4.8, 0.49], [4.71, 9.64, 0.02], [8.04, 8.57, 0.47], [2.89, 1.55, 0.56], [9.3, 10.3, 8.25], [1.51, 1.56, 6.75], [5.99, 8.84, 2.32], [9.52, 2.17, 7.41]], "Hf": [[6.85, 8.53, 8.11], [8.32, 4.01, 1.66], [5.54, 5.79, 6.82], [2.65, 3.9, 8.19], [0.23, 10.01, 0.82], [8.14, 6.6, 3.49], [0.3, 2.98, 10.22], [7.88, 5.47, 9.04], [1.42, 9.33, 7.76], [0.96, 5.17, 3.15], [4.42, 2.4, 5.38], [4.83, 5.27, 3.21], [9.53, 7.11, 6.3], [5.11, 1.29, 2.66], [6.9, 0.06, 5.52], [0.15, 6.54, 10.05], [2.23, 0.01, 3.57], [5.1, 3.77, 10.36], [8.48, 0.85, 3.06], [8.03, 3.57, 5.17], [3.11, 7.79, 2.05], [6.49, 2.58, 7.75], [2.47, 7.13, 5.47], [7.82, 1.07, 0.03], [3.42, 7.07, 8.86]], "O": [[9.5, 5.57, 2.48], [7.89, 1.04, 7.21], [9.21, 2.38, 0.91], [6.39, 9.58, 0.68], [1.48, 7.67, 9.05], [7.4, 6.51, 7.17], [9.79, 2.62, 5.71], [4.59, 3.24, 3.59], [0.19, 9.81, 9.34], [8.29, 3.59, 7.45], [7.53, 7.27, 9.81], [6.66, 1.95, 4.56], [5.92, 3.82, 6.09], [8.04, 9.85, 9.46], [5.28, 7.18, 8.26], [3.1, 8.23, 7.16], [8.79, 10.22, 1.36], [9.69, 6.25, 8.29], [8.75, 7.94, 4.7], [6.27, 8.92, 6.28], [3.23, 5.61, 7.16], [3.72, 5.19, 9.6], [5.06, 7.29, 2.58], [5.33, 1.14, 6.8], [9.82, 8.06, 0.54], [1.42, 1.09, 5.05], [2.75, 8.58, 4.1], [1.79, 6.47, 1.04], [1.67, 9.26, 1.9], [8.72, 0.15, 4.82], [2.67, 0.42, 7.47], [1.0, 4.05, 1.37], [7.53, 7.87, 2.08], [0.05, 0.5, 7.16], [8.85, 8.78, 7.38], [0.11, 0.77, 2.95], [3.47, 0.29, 9.99], [4.72, 6.18, 5.07], [5.35, 9.87, 8.81], [4.03, 4.74, 1.43], [9.32, 4.76, 10.4], [6.92, 4.88, 3.25], [4.1, 0.69, 4.43], [0.76, 8.24, 6.27], [8.99, 2.9, 3.44], [0.81, 2.79, 8.02], [4.36, 9.74, 1.98], [6.6, 2.29, 9.69], [1.21, 3.53, 3.99], [2.58, 3.08, 10.21], [4.37, 2.63, 8.52], [6.82, 4.62, 0.47], [8.64, 5.41, 5.2], [9.33, 1.62, 9.16], [1.08, 1.24, 0.34], [2.91, 1.34, 2.31], [0.72, 6.18, 5.0], [1.26, 4.89, 9.45], [2.8, 6.08, 3.41], [2.77, 2.9, 6.39], [4.68, 2.09, 0.85], [7.02, 1.84, 1.85], [6.54, 10.2, 3.39], [6.07, 4.57, 8.52], [3.87, 8.05, 0.07]]}}, "density": {"method": "The volume that VASP's r²SCAN+rVV10 gave after the learned potential's quench.", "known_error": "It was 4% from the measured density (root mean square) in 45 oxide glasses and dense films.", "g_per_cm3": 8.21}, "thermal_conductivity": {"method": "Calculated by the harmonic theory of Allen and Feldman, in r²SCAN+rVV10 without spin, by our plane-wave PAW DFT code. That relaxed the cell's atoms again at its volume, to 0.003 eV/Å, and found its force constants by perturbation theory, at 500 eV and Γ. They were interpolated to 4×4×4 wavevectors, with the long-ranged forces of the Born charges. A mode's diffusivity sums its couplings to the others by the heat flux, and we gave that sum's delta function a Gaussian's standard deviation of 1.3 meV, which is four spacings of the lower half of the modes. The modes have Bose–Einstein statistics, and the structure is frozen at every temperature. Anharmonicity, the long free paths of sound waves, any electrons' heat and a film's interfaces are left out.", "known_error": "It usually reads low, and it failed its check on films. For about 55 bulk oxide glasses at room temperature, it gave a median 0.8 of the measured value, and 0.65 to 1.1 for eight in ten. About a quarter of those were measured as diffusivities, which we multiplied by our own heat capacities. For 19 oxide and nitride films the median was 0.8 too, but that range was 0.5 to 1.6, and it predicted the changes between one laboratory's films no better than assuming none. In–Zn and In–Ga–Zn oxides read 0.45 to 0.75, and no oxide of Hf or Zr could be checked. Other temperatures are nearly unchecked, and the cold values can be much lower still, as Si₃N₄'s was at 100 K.", "at_300_k_w_per_m_k": 0.844, "along_x_y_and_z_at_300_k_w_per_m_k": [0.819, 0.767, 0.946], "by_temperature_w_per_m_k": {"100 K": 0.367, "150 K": 0.532, "200 K": 0.667, "250 K": 0.769, "300 K": 0.844, "400 K": 0.94, "500 K": 0.995, "600 K": 1.03}}, "dielectric_response": {"method": "Perturbation theory in r²SCAN+rVV10 by our DFT code, on a shifted 2×2×2 mesh, with the ions' part from the harmonic modes at Γ. One soft mode can dominate that part in a cell.", "known_error": "These weren't themselves checked against measurements. In 356 oxide cells both constants were a median 2% above those of a method in VASP, whose static constant erred by about 25% against measured oxides. That one was 1.6 to 1.8 times too high for five of nine films with much La or Zr, and only 0.4 to 0.6 of the four highest measured constants, those of Nb₂O₅, SrTa₂O₆, LaLuO₃ and a bismuth borate.", "electronic_dielectric_constant": 4.05, "static_dielectric_constant": 17.7, "mean_born_charges_e": {"Al": 3.06, "Hf": 4.87, "O": -2.34}}, "run_times": ["r²SCAN+rVV10 relaxation, perturbation theory with a field and Allen–Feldman sums in our DFT code (100 atoms): 723 s on 16 vCPUs (AMD EPYC)."]}